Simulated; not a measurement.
{"formula": "Na2FeO4", "space_group": "Cmcm", "property": "lattice thermal conductivity", "of": {"temperature_K": 300}, "method": {"name": "harmonic phonons by finite displacements in r²SCAN+U", "program": "Our DFT code for the forces and phonopy 4.13 for the interpolation, with our own scripts for the force constants and sums", "known_error": "In our tests of r²SCAN, 11 of 136 crystals with a measured structure had an imaginary mode, and in 7 crystals whose lowest mode was at 20i to 73i cm⁻¹, VASP's lay within 9 cm⁻¹ of it."}, "notes": ["The remaining notes are on the crystal's structure and ground state.", "In our tests on oxides, the gap in r²SCAN with a U missed measured ones by 0.5 eV on average, and was about as often too wide as too narrow.", "r²SCAN+U can choose the wrong magnetic order, or give one to a crystal that really has none."], "caution": "Some of these results are doubtful; see the notes after them.", "structure": {"cell": {"a": 5.76, "b": 9.134, "c": 7.121}, "sites": [["Na", "4a", 0, 0, 0], ["Na", "4c", 0, 0.315, 0.25], ["Fe", "4c", 0, 0.6465, 0.25], ["O", "8f", 0, 0.2498, 0.564], ["O", "8g", 0.2325, 0.5408, 0.25]], "relaxed_in": "r²SCAN+U (U = 2.5 eV on Fe)", "starting_structure": "a calculated one from the Materials Project"}, "values": {"conductivity_W_per_m_K": null}, "ground_state": {"method": "r²SCAN+U", "program": "our DFT code", "energy_above_hull_meV_per_atom": 127, "magnetic_order": "antiferromagnetic"}, "notes_on_the_results": {"notes": ["No conductivity was calculated, since the Boltzmann equation needs every phonon to be real.", "There are imaginary modes at 4 of the 6 wavevectors that were calculated. The lowest calculated mode is 48i cm⁻¹ at Γ. It has 67% of its kinetic energy on O and 31% on Na. So the crystal would distort at 0 K, unless zero-point motion prevents it. Heat can make such a structure stable, which harmonic phonons can't show."]}, "run_times": {"this_property": ["Our DFT code, r²SCAN+U single point, 64 runs (spin-polarised): from 16 s (14 atoms, 192 k-points) to 75 s (28 atoms, 96 k-points) on 16 vCPUs (AMD EPYC), summing to 48 min.", "Our DFT code, PBEsol+U single point, 5 runs (14 atoms, spin-polarised): from 8 s (36 k-points, light settings) to 30 s (192 k-points) on 4 vCPUs (AMD EPYC), summing to 69 s.", "Our DFT code, PBEsol+U search for the lowest filling of the orbitals, 2 runs (14 atoms, 18 k-points, spin-polarised, light settings): 7 to 9 s each on 4 vCPUs (AMD EPYC).", "Our DFT code, PBEsol+U relaxation (14 atoms, 48 k-points, spin-polarised, 5 steps): 20 s on 4 vCPUs (AMD EPYC).", "Our DFT code, PBEsol+U single point with band energies (14 atoms, 192 k-points, bands at 77 k-points, spin-polarised): 19 s on 16 vCPUs (AMD EPYC).", "Our DFT code, PBEsol+U single point with band energies (14 atoms, 192 k-points, bands at 32 k-points, spin-polarised): 30 s on 4 vCPUs (AMD EPYC).", "Our DFT code, PBEsol+U DFPT permittivity and Born charges with their ground state (14 atoms, 96 k-points, further k-points of its own for the field's response, spin-polarised): 29 s on 16 vCPUs (AMD EPYC).", "phonopy, phonon spectrum and thermal properties from given force constants (14 atoms): 3 s on 4 vCPUs (AMD EPYC).", "phonopy, phonon density of states from given force constants (14 atoms): 2 s on 4 vCPUs (AMD EPYC).", "Together these used 13 vCPU-hours."]}}